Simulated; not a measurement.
{"formula": "Co2Ir", "space_group": "P6/mmm", "property": "Mössbauer parameters", "of": {"nucleus": "193Ir"}, "method": {"name": "r²SCAN", "program": "dft", "known_error": "These runs use the DFT code's usual PAW data, as the ground state did."}, "notes": ["The hyperfine field rests on the calculated magnetic order, leaves out its orbital and dipolar parts, which can be as large, and isn't given as a value. It has hardly been tested at this nucleus, and may be several times off.", "Spin–orbit coupling is left out, which can move the gradients at and beside Ir. In our tests it moved some heavy elements' by next to nothing, and Bi's in Bi₂Se₃ by over half.", "The gradients are those of the magnetic state, whose order, uneven filling of the orbitals or slight distortion can give a site a gradient or an asymmetry that the structure's symmetry forbids.", "The remaining notes are on the crystal's structure and ground state.", "r²SCAN puts the magnetic metals Cr, Fe and Co too low in energy beside many of their compounds, so one that has been made can seem unstable, most of all where that element is among its competing phases.", "The magnetic orders were compared without spin–orbit coupling, which is strong on Ir, and can change which is lowest.", "r²SCAN can give a metal moments that are too large, or that the real one lacks, and can choose the wrong order."], "caution": "The crystal's structure or ground state is in some doubt; see the notes after the results.", "values": {"sites": {"Ir": {"isomer_shift_mm_per_s": 0.48, "quadrupole_splitting_mm_per_s": -1.13, "Vzz_1e21_V_per_m2": -7.31, "asymmetry": 0, "Vzz_axis": "along c (towards a neighbouring Ir)", "contact_hyperfine_field_T": null}}}, "structure": {"cell": {"a": 4.048, "c": 2.585}, "sites": [["Co", "2c", "1/3", "2/3", 0], ["Ir", "1b", 0, 0, 0.5]], "relaxed_in": "r²SCAN", "starting_structure": "a calculated one from the Alexandria database"}, "ground_state": {"method": "r²SCAN", "program": "dft", "energy_above_hull_meV_per_atom": 44, "magnetic_order": "ferromagnetic"}, "notes_on_the_results": {"notes": ["The parameters are for atoms at rest. Velocities are for the γ ray of 73 keV. The splitting has the sign of eQVzz, for the ground level's tabulated quadrupole moment Q of +751 mb (Stone, IAEA, INDC(NDS)-0833, 2021).", "At Ir, a coarser mesh of k-points changes the quadrupole splitting by 0.07 mm/s.", "At Ir the calculation gives a contact hyperfine field of −54.9 T, counted as positive along the crystal's net spin moment.", "By Löwdin's projections in the DFT code, Ir's d orbitals hold 8.11 electrons, and dxy + dx²−y² − (dxz + dyz)/2 − dz² is +0.13, with z along the axis of Vzz. These counts move charge from anions to cations, so they compare only between sites with like neighbours, and to about 0.03 electron. A positive imbalance makes Vzz more positive, but uneven p orbitals, which aren't counted, often outweigh it.", "The isomer shift is against Ir metal, from the density at the nucleus by a straight line that is fitted to the measured shifts of 7 sites. So few sites make the known error itself unsure, and five of them are complex ions, which we calculated in salts of our own choice.", "The remaining notes are on the crystal's structure and ground state.", "Another structure of this formula, one from Alexandria in space group Cm, lies 22 meV per atom below the crystal.", "Spin–orbit coupling takes the ground state's density of states at the Fermi level from 0.61 to 0.74 per eV per atom."]}, "run_times": {"this_property": ["r²SCAN single point with electric field gradients (3 atoms, 33,712 k-points, spin-polarised): 59 s on 16 vCPUs (Intel Xeon).", "r²SCAN single point with electric field gradients on a coarser k-mesh as a check (3 atoms, 12,400 k-points, spin-polarised): 70 s on 4 vCPUs (Intel Xeon).", "r²SCAN single point (3 atoms, 6,656 k-points, spin-polarised): 63 s on 4 vCPUs (Intel Xeon).", "Together these used 25 vCPU-minutes."]}}